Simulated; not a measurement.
{"formula": "CdSe", "space_group": "P6_3mc", "property": "the optical frequencies, with the atoms that move in each", "method": {"name": "lattice dynamics at Γ, starting from the crystal as relaxed in PBE0", "program": "our DFT code", "run_in": "PBE0", "as_run": ["Our DFT code calculated the vibrations at Γ by perturbation theory in PBE0, for the relaxed crystal."], "in_general": "The harmonic frequencies at the zone centre of the primitive cell are calculated in the ground state's own method and magnetic order, for a metal or an insulator. They leave out the longitudinal shift, anharmonicity and the rest of the zone, so they can't show that a crystal is stable. Against 15 or more crystals' measurements, r²SCAN's and HSE06's highest frequency was typically 2 or 3% off, more if soft. Our DFT code gives the force constants, or VASP the forces on displaced atoms, from which our own scripts take them. The scripts impose the crystal's symmetry and the acoustic sum rule, and find the modes."}, "notes": ["Our DFT code calculated the vibrations at Γ by perturbation theory in PBE0, for the relaxed crystal."], "structure": {"cell": {"a": 4.347, "c": 7.082}, "sites": [["Cd", "2b", "1/3", "2/3", 0], ["Se", "2b", "1/3", "2/3", 0.3761]], "relaxed_in": "PBE0", "starting_structure": "a measured one from the Crystallography Open Database"}, "values": {"lowest_optical_vibration_at_Γ_in_cm⁻¹": 37, "highest_vibration_at_Γ_without_the_longitudinal_shift_in_cm⁻¹": 184}, "notes_on_the_results": {"notes": ["Optical vibrations at Γ in cm⁻¹, each with the element that has the largest share of its kinetic energy: 37 (×2, 66% Cd), 123 (88% Cd), 160 (59% Se), 165 (×2, 59% Se), 167 (×2, 66% Se), 184 (88% Se). In a polar crystal these are the transverse frequencies.", "Each element's frequency in cm⁻¹, if one of its atoms moved in every primitive cell, all in step, with the other atoms held, as a root mean square over sites and directions: Cd 109 and Se 139. The root mean square of all the frequencies at Γ, with the three acoustic ones as zero, is 125 cm⁻¹."]}, "run_times": {"this_calculation": ["Our DFT code, PBE0 DFPT Γ-point phonons with their ground state (4 atoms, 245 k-points): 5.6 min on 32 vCPUs (Intel Xeon)."]}}